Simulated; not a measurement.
{"formula": "Hf2CN", "space_group": "R-3m", "property": "surface energy and work function", "of": {"face": "(0 0 0 1)", "termination": "half a plane of N, with Hf at 1.35 Å beneath it as cut"}, "method": {"name": "r²SCAN on a slab", "program": "dft", "known_error": "In our r²SCAN tests, work functions were 0.2 eV too low on average and up to 0.7 (37 faces of 16 crystals), and five elements' mean surface energies within 21% of measurement; compounds' are untested."}, "notes": ["The surface stress is rough: in our test on one face of a metal, it went from 0.8 to 1.9 N/m with the mesh and the thickness.", "The cut leaves half of one plane on each side, and a face that ends in a whole plane can have very different values.", "The cut breaks 33.0 Hf–Hf (3.28 Å) and 33.0 Hf–N (2.31 Å) bonds per nm², for the two new faces together.", "The slab is bare and stoichiometric. A learned potential (PET-OMat) chose its cut and starting positions, from which r²SCAN relaxed it. A reconstruction may have been missed, and no other thickness was tried.", "The values leave out spin–orbit coupling."], "caution": "The crystal's structure or ground state is in some doubt; see the notes after the results.", "structure": {"cell": {"a": 3.242, "c": 15.892}, "sites": [["Hf", "6c", 0, 0, 0.2514], ["C", "3a", 0, 0, 0], ["N", "3b", 0, 0, 0.5]], "relaxed_in": "r²SCAN", "starting_structure": "a calculated one from the Materials Project", "slab": {"atoms": 24, "thickness_A": 15.9, "surface_cell": {"a": 3.24, "b": 5.62, "gamma": 90.0}}}, "values": {"surface_energy_J_per_m2": 2.87, "work_function_eV": 5.04, "tensile_surface_stress_averaged_over_directions_N_per_m": -1.0, "outer_atoms_move_out_from_slab_middle_A": {"N": -0.31}}, "ground_state": {"method": "r²SCAN", "program": "dft", "energy_above_hull_meV_per_atom": 9, "magnetic_order": "none"}, "notes_on_the_results": {"notes": ["The remaining notes are on the crystal's structure and ground state.", "The crystal lies 9 meV per atom above another structure of this formula, one from our own calculations in space group I4_1/amd."]}, "run_times": {"this_property": ["The learned potential PET-OMat, first guess at the structure, which DFT may not use (4 atoms): 10 s on 4 vCPUs (Intel Xeon).", "The learned potential PET-OMat, screening and relaxations of candidate slabs, 3 runs (at most 112 atoms): from 19 s (1 face) to 63 s (13 faces) on 16 vCPUs, summing to 1.9 min.", "r²SCAN relaxation in a fixed cell (28 atoms, 72 k-points, cell with vacuum, 6 steps): 4 s on one H100 GPU.", "r²SCAN single point (28 atoms, 153 k-points, cell with vacuum): 4 s on one H100 GPU.", "r²SCAN single point (4 atoms, 4,437 k-points): 30 s on 4 vCPUs (AMD EPYC 9R45).", "r²SCAN relaxation in a fixed cell, 3 runs (cell with vacuum): from 17 s (24 atoms, 84 k-points, 5 steps) to 72 s (48 atoms, 42 k-points, 5 steps) on 16 vCPUs (AMD EPYC), summing to 2.4 min.", "r²SCAN single point, 5 runs: from 35 s (8 atoms, 2,160 k-points) to 2.6 min (48 atoms, 90 k-points, cell with vacuum) on 16 vCPUs (Intel Xeon), summing to 6.2 min.", "r²SCAN single point (4 atoms, 4,080 k-points): 37 s on 4 vCPUs (AMD EPYC).", "Together these used 2.9 vCPU-hours and 8 s of an H100.", "These runs were for 4 cuts of its faces together."]}}